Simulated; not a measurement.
{"formula": "CaCr3(BO3)4", "space_group": "R32", "property": "orbital make-up of the electronic states", "method": {"name": "r²SCAN+U (U = 1 eV on Cr), with Löwdin's projections of the states", "program": "our DFT code", "known_error": "In our tests on eleven compounds of Cr to Ni, VASP's U, which acts on other orbitals than our DFT code's, gave the d states 1 to 9 points more of the valence edge, in one made the lowest empty state another band's, and moved the d states' centre up by up to 0.4 eV and the anion's p down by up to 0.6 in the five where those were compared, while another choice of orbitals often changes a share by 10 to 60% of itself."}, "notes": ["Our DFT code projects the states on free atoms' orbitals, made orthogonal by Löwdin's method, and our own script averages over energy, so counts and shares are approximate.", "A shell's centre is the mean energy of the middle 80% of its filled states, over all its element's atoms, and its marks are the means around their 10% and 90% points. Its count includes its share of the bonds, so a formally empty shell has one too.", "What a shell has below the lowest energy that is counted, as in the 2s bands of N, O and F, is left out, so its count can be short.", "Energies are from the Fermi level, and states are counted down to −12 eV. A shell may have gaps between its marks, so its centre is a mean and needn't be a level. Weight in a distant band can pull a mark far out, and the centre too.", "The U lowers the filled states of the shell that it acts on and raises the empty ones, so these figures depend on its size.", "Densities of states are of both spins, and are converged to about 5%, except beside narrow peaks and in dips. Those at the Fermi level are averaged over about 0.1 eV, so beside a steep edge they take in its tail.", "The rest of the states lies in shells that aren't named, such as most elements' outer s, or in no orbital, as between the atoms. Most metals' empty p shells aren't projected on, so their neighbours' counts and shares take in part of that weight.", "The empty d shell of Ca is projected on for the shares, and not for the counts.", "The d shell of Ca is wide enough to take in part of the neighbours' states, so its weight at the Fermi level can be too high.", "The remaining notes are on the crystal's structure and ground state.", "r²SCAN+U can choose the wrong magnetic order, or give one to a crystal that really has none."], "caution": "The crystal's structure or ground state is in some doubt; see the notes after the results.", "structure": {"cell": {"a": 9.474, "c": 7.409}, "sites": [["Ca", "3a", 0, 0, 0], ["Cr", "9d", 0.5533, 0, 0], ["B", "3b", 0, 0, 0.5], ["B", "9e", 0.4433, 0, 0.5], ["O", "9e", 0.5897, 0, 0.5], ["O", "9e", 0.8543, 0, 0.5], ["O", "18f", 0.0289, 0.216, 0.1907]], "relaxed_in": "r²SCAN+U (U = 1 eV on Cr)", "starting_structure": "a calculated one from the Alexandria database"}, "values": {"filled_shells": {"Cr 3d": {"electrons_per_atom": 4.0, "centre_eV": -2.51, "lower_mark_eV": -6.2, "upper_mark_eV": -0.3}, "B 2p": {"electrons_per_atom": 1.0, "centre_eV": -5.35, "lower_mark_eV": -6.7, "upper_mark_eV": -2.6}, "O 2p": {"electrons_per_atom": 5.0, "centre_eV": -3.74, "lower_mark_eV": -6.9, "upper_mark_eV": -1.2}}, "states_at_the_fermi_level_per_eV_per_atom": 0.26, "mean_states_per_eV_per_atom_in_ranges_from_the_fermi_level": {"−1.5 to 0 eV": 0.44, "−0.3 to 0 eV": 0.47, "0 to 0.3 eV": 0.17, "0 to 1.5 eV": 0.033}, "shares_at_the_fermi_level_percent": {"Cr 3d": 51, "O 2p": 44, "B 2p": 1, "the rest": 3}, "states_at_the_fermi_level_per_eV_per_atom_of_its_element": {"Ca 3d": 0.022, "Cr 3d": 0.87, "B 2p": 0.012, "O 2p": 0.19}}, "ground_state": {"method": "r²SCAN+U", "program": "our DFT code", "energy_above_hull_meV_per_atom": 40, "magnetic_order": "ferromagnetic"}, "notes_on_the_results": {"notes": ["Within 1.5 eV of the Fermi level the density of states, per eV and atom and averaged over about 0.1 eV, is highest (0.62) at −1.30 eV. Within 1.5 eV of the Fermi level it is lowest (0.000) at the upper end of that range.", "The remaining notes are on the crystal's structure and ground state.", "The electrons with a U may settle in several states, and this is the lowest that a search found in this cell.", "The ground state's Fermi level lies about 0.3 eV below a gap of about 2.7 eV, with 1 hole between them for every 20 atoms. A functional without exact exchange, or a high symmetry, can spread out a carrier that the real crystal traps.", "The crystal comes out as a metal with its U, which suits insulators: a U favours moments, and an order of charges or orbitals that would open a gap can be missed."]}, "run_times": {"this_property": ["Our DFT code, r²SCAN+U single point with density of states, 2 runs (20 atoms, 7×7×7 k-mesh, 12×12×12 k-mesh for the density of states, spin-polarised): 1.8 to 2.2 min each on 16 vCPUs (AMD EPYC).", "Of these, the runs added for the analysis of the shells (methods run: r²SCAN+U) used 36 vCPU-minutes.", "Of these, the runs added for the analysis of the Fermi level (methods run: r²SCAN+U) used 29 vCPU-minutes.", "A calculation may also rest on runs that weren't added for it."]}}